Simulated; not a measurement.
{"formula": "InP", "space_group": "F-43m", "property": "point defect", "of": {"defect": "C on P's site"}, "method": {"name": "HSE06 supercell at one k-point, with the atoms relaxed from where r²SCAN+rVV10 left them after a search in PBEsol, and corrected for its size, with r²SCAN+rVV10's changes of energy in a larger supercell of 128 atoms", "program": "VASP 6.6.1, with our DFT code for the band gap and the permittivities, and pydefect 0.10.1 for the correction", "known_error": "Only two deep acceptors' levels were checked, which were 0.06 and 0.13 eV deeper than measured; those tests had no larger supercell and no relaxation in the hybrid."}, "notes": ["Charges from +1 to −1 were calculated, in a supercell of 54 atoms whose images lie 12.5 Å apart. There, at one mean-value k-point, away from Γ, VASP relaxed eight defect structures with PBEsol, and then, with r²SCAN+rVV10, the best at each charge that the defect held. A relaxation stops, often at its first step in the second functional, once it is predicted to gain under 4 meV more in the first or 8 meV in the second, and that gain is counted. One that runs out of steps may have up to 50 meV left. The size correction (after Kumagai and Oba) uses a static permittivity of 12.5.", "VASP then relaxed the perfect cell and four of the defect's structures in HSE06, on the same lattice but without dispersion forces. The perfect cell's atoms hardly moved. The valence-band top is the perfect cell's highest level, moved by r²SCAN's step from its k-point to the true top, and the gap of 1.4 eV is HSE06's by our DFT code.", "Only the nearest neighbours are listed, so longer bonds may be left out.", "A shallow level's depth isn't the hybrid's own, since the model takes its mass and permittivity from the study in r²SCAN."], "caution": "Some of these results are doubtful; see the notes after them.", "values": {"host_band_gap_eV": 1.42, "stable_charges": [0, -1], "transition_levels": [{"charges": "0/-1", "above_valence_band_eV": 0.04, "below_conduction_band_eV": 1.37, "kind": "shallow acceptor"}]}, "measured": ["Measured on InP (F-43m): defect level above the valence band 0.0413 eV (for C, acceptor).", "Measured on InP (F-43m): defect level above the valence band 41.3 meV, or 0.0413 eV (for C, acceptor, P site).", "Measured on InP (F-43m): defect level above the valence band 41.3 meV, or 0.0413 eV (for C, acceptor).", "Measured on InP (F-43m): defect level above the valence band 41.3 meV (for C, acceptor, P site).", "Measured on InP (F-43m): defect level above the valence band 41 meV, or 0.041 eV (for C, acceptor, P site)."], "structure": {"cell": {"a": 5.886}, "sites": [["In", "4a", 0, 0, 0], ["P", "4c", 0.25, 0.25, 0.25]], "relaxed_in": "r²SCAN+rVV10", "starting_structure": "a measured one from the Crystallography Open Database"}, "ground_state": {"method": "r²SCAN+rVV10", "program": "our DFT code", "energy_above_hull_meV_per_atom": 0, "magnetic_order": "none"}, "notes_on_the_results": {"notes": ["With r²SCAN+rVV10, VASP also relaxed the states that are stable or nearly so in a larger supercell, of 128 atoms whose images lie 16.6 Å apart, and corrected them likewise. That changed their energies by −0.06 eV at −1. HSE06 wasn't run in that cell, and its energies at those charges are given the same changes.", "As the Fermi level rises through the gap, the defect's charge goes from 0 to −1. (0/−1) is shallow: no deeper state of its hole was found, and a hydrogen-like model with a calculated band mass of 0.52 free-electron masses binds it by roughly 0.045 eV. No positive state was found to be stable in the gap (though the crossing (+1/−1) lies only 0.47 eV inside the valence band).", "Counting from the valence-band top, the study from r²SCAN+rVV10's energies, in the same gap, has (0/−1) shallow, about 0.045 eV from the valence-band top by a hydrogen-like model.", "At a charge of −1, it has 4 In at 2.23 Å, where P had 4 In at 2.55 Å.", "The defect's own relaxation in HSE06 gained 0.02 eV at +1, 0.03 eV at 0 and 0.01 eV at −1.", "These further numbers aren't settled. Another state at a charge of 0 isn't counted, since some of the charge is in a band. If it is counted, then by HSE06's own states, at +1, 0 and −1, (0/−1) lies 0.14 eV above the valence-band top. The energy of so spread a hole depends on the cell. At its one k-point, the perfect crystal's highest filled level lies 0.09 eV below the valence-band top, and the hole gains up to 0.10 eV by exchange with itself.", "The remaining notes are on the crystal's structure and ground state.", "At its size, the gap in r²SCAN+rVV10 is typically 20 to 40% too narrow, by our tests, and can be under half the real one."]}, "run_times": {"this_property": ["Our DFT code, r²SCAN single point, 2 runs (2 atoms): 2 s (6×6×6 k-mesh) and 3 s (9×9×9 k-mesh) on 4 vCPUs (Intel Xeon).", "Our DFT code, r²SCAN single point with band energies, 3 runs (2 atoms): from 4 s (7×7×7 k-mesh, bands at 4 k-points) to 7 s (6×6×6 k-mesh, bands at 45 k-points) on 4 vCPUs, summing to 17 s.", "Our DFT code, HSE06 single point with band energies (2 atoms, 7×7×7 k-mesh, bands at 2 k-points): 11 s on 16 vCPUs (AMD EPYC).", "Our DFT code, r²SCAN DFPT Γ-point phonons, permittivity and Born charges with their ground state (2 atoms, 432 k-points, 2,000-point k-mesh for the density and further k-points of its own for the field's response): 14 s on 4 vCPUs (AMD EPYC).", "pydefect, finite-size charge corrections, 10 runs: 2 to 3 s each on 4 vCPUs, summing to 21 s.", "Its runs, timed or not, include those on the perfect crystal, and the semilocal search for the defect's structures."]}}